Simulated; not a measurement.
{"formula": "MoMn2Ir", "space_group": "Imm2", "property": "relaxed structure and formation energy", "method": {"name": "r²SCAN", "program": "dft", "known_error": "On magnetic metals in our tests, it missed measured formation enthalpies by 0.08 eV per atom and volumes by 2% on average. Its competing phases and elements may have used any of our builds. Put on one zero, their energies agreed within 0.13 meV per atom in nine of ten, but about one magnetic run in fifty ended in another state."}, "notes": ["A learned potential took the relaxation's first steps, and DFT finished it. No distortion of lower symmetry was looked for, except any that an order of spins or orbitals brings, so the crystal may be unstable against one.", "The values with spin–orbit coupling rest on a further run, with no atom moved and the spins started along c. All the others leave it out.", "The hull is built from a list of measured and predicted phases of these elements, in the same method. Most of those were relaxed by a learned potential and then loosely by DFT, which in a few left the potential's cell as it was.", "In our tests the cohesive energies of 22 transition metals missed by 0.4 eV per atom on average, and a compound carries its elements' errors in proportion.", "The states at the Fermi level are averaged over about 0.1 eV.", "A label such as Mn1 counts that element's sites, in the structure's order.", "The formation energy is relative to bcc Mo, antiferromagnetic δ-Mn (lower in r²SCAN than its usual form) and fcc Ir.", "Our list of phases has no other structure of this formula, so none was compared.", "r²SCAN can give a metal moments that are too large, or that the real one lacks, and can choose the wrong order.", "r²SCAN's large moments on Mn made several metals' volumes over 5% too large in our tests."], "structure": {"cell": {"a": 3.493, "b": 4.009, "c": 8.102}, "sites": [["Mo", "2a", 0, 0, 0], ["Mn", "2a", 0, 0, 0.4916], ["Mn", "2b", 0, 0.5, 0.7455], ["Ir", "2b", 0, 0.5, 0.2518]], "relaxed_in": "r²SCAN", "before_relaxation": {"source": "a calculated one from the Alexandria database", "space_group": "I-4m2", "cell": {"a": 3.761, "c": 7.686}, "sites": [["Mo", "2a", 0, 0, 0], ["Mn", "2b", 0, 0, 0.5], ["Mn", "2c", 0, 0.5, 0.25], ["Ir", "2d", 0, 0.5, 0.75]]}}, "values": {"formation_energy_eV_per_atom": -0.175, "energy_above_hull_meV_per_atom": 131, "cohesive_energy_eV_per_atom": 4.98, "band_gap_eV": 0.0, "states_at_fermi_level_per_eV_per_atom": 0.42, "unenhanced_sommerfeld_coefficient_mJ_per_K2_per_mol_of_atoms": 0.98, "density_g_per_cm3": 11.65, "volume_Å3_per_atom": 14.18, "magnetic_order": "antiferromagnetic", "kind_of_order_is_decided_in_this_method": true, "net_moment_μB_per_formula_unit": 0.0, "formation_energy_with_spin_orbit_eV_per_atom": -0.175, "band_gap_with_spin_orbit_eV": 0.0, "states_at_fermi_level_with_spin_orbit_per_eV_per_atom": 0.43, "dimensions_of_bonding": 3, "is_polar": true, "nearest_neighbours_Å": {"Mn–Mn": 2.65, "Mo–Mn": 2.65, "Mn–Ir": 2.66}, "neighbours": {"Mo": "8 Mn (2 at 2.65, 4 at 2.66 and 2 at 2.88 Å) and 4 Ir (2 at 2.66 and 2 at 2.86 Å) [cuboctahedron]", "Mn1": "4 Mn (2 at 2.65 and 2 at 2.87 Å), 4 Mo at 2.66 Å and 4 Ir (2 at 2.74 and 2 at 2.79 Å) [cuboctahedron]", "Mn2": "4 Mo (2 at 2.65 and 2 at 2.88 Å), 4 Mn (2 at 2.65 and 2 at 2.87 Å) and 4 Ir at 2.66 Å [cuboctahedron]", "Ir": "8 Mn (4 at 2.66, 2 at 2.74 and 2 at 2.79 Å) and 4 Mo (2 at 2.66 and 2 at 2.86 Å) [cuboctahedron]"}, "shortest_distances_of_other_pairs_Å": {"Mo–Mo": 3.49, "Ir–Ir": 3.49}, "lowest_mixture_of_other_formulas": [{"formula": "Mn2Ir", "space_group": "Cmcm", "share_of_atoms": 0.75, "formation_energy_eV_per_atom": -0.408, "structure_is_from": "Alexandria"}, {"formula": "Mo", "share_of_atoms": 0.25}], "energy_above_that_mixture_meV_per_atom": 131}, "notes_on_the_results": {"notes": ["The crystal's relaxation began in space group I-4m2 with 4 atoms in the primitive cell, and didn't keep that symmetry."]}, "run_times": {"relaxation_and_ground_state": ["The learned potential PET-OMat, first guess at the structure, which DFT may not use (4 atoms): 6 s on 4 vCPUs (Intel Xeon).", "r²SCAN single point, 3 runs (spin-polarised): from 16 s (4 atoms, 144 k-points) to 37 s (8 atoms, 80 k-points) on 4 vCPUs (Intel Xeon), summing to 90 s.", "r²SCAN relaxation, 4 runs (4 atoms, spin-polarised): from 14 s (600 k-points, 4 steps) to 24 s (800 k-points, 4 steps) on 4 vCPUs (Intel Xeon), summing to 80 s.", "r²SCAN relaxation, 8 runs (spin-polarised): from 12 s (8 atoms, 336 k-points, 2 steps) to 28 s (4 atoms, 3,888 k-points, 5 steps) on 16 vCPUs, summing to 2.6 min.", "r²SCAN single point, 7 runs (spin-polarised, light settings): from 11 s (4 atoms, 864 k-points) to 43 s (8 atoms, 432 k-points) on 4 vCPUs (Intel Xeon), summing to 2.6 min.", "r²SCAN single point, 10 runs (spin-polarised): from 10 s to 22 s (both of those: 16 atoms, 216 k-points, light settings) on 16 vCPUs, summing to 2.4 min.", "r²SCAN single point with band energies (8 atoms, 792 k-points, bands at 328 k-points, spin-polarised): 29 s on 16 vCPUs (AMD EPYC).", "r²SCAN single point with density of states (8 atoms, 216 k-points, 1,728-point k-mesh for the density of states, spin-polarised): 25 s on 16 vCPUs (Intel Xeon).", "r²SCAN+SOC single point with density of states (8 atoms, 216 k-points, 1,728-point k-mesh for the density of states): 63 s on 16 vCPUs (AMD EPYC).", "Together these used 2.2 vCPU-hours."]}}